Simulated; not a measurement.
{"formula": "K3Na3PbCl8", "space_group": "R-3m", "property": "spin–orbit splittings at the band edges", "method": {"name": "r²SCAN with spin–orbit coupling", "program": "dft", "known_error": "In our tests on 11 semiconductors with no atom heavier than tellurium, r²SCAN's split-off energies were typically 5% under the measured ones (in Carrier and Wei, arXiv:cond-mat/0403409), while its gaps are usually too narrow, and its spin splittings have had only one test against measurement (Sakano et al., arXiv:1205.3005)."}, "notes": ["The bands, and so the gap, were made self-consistent with spin–orbit coupling, with no atom moved.", "The crystal has an inversion, which with time reversal keeps every level twofold, so no band's spins are split.", "The ground state's gap with the coupling is from another run, whose band edges were sought in another way.", "Coordinates of k are in the reciprocal axes of the conventional cell.", "The remaining notes are on the crystal's structure and ground state.", "Without spin–orbit coupling, the gap in r²SCAN+rVV10 of a halide of Tl or Pb is typically about 10% too narrow.", "With spin–orbit coupling a gap in r²SCAN+rVV10 is usually too narrow, so it needn't be nearer the real one than the gap without."], "values": {"r²SCAN_gap_without_the_coupling_eV": 4.45, "r²SCAN_gap_with_the_coupling_eV": 3.87, "valence_top_at": "near k = (0.21, 0.37, 1.08)", "conduction_bottom_at": "Γ", "valence_spin_splitting_meV": 0, "valence_spin_splitting_coefficient_α_eV_Å": 0, "conduction_spin_splitting_meV": 0, "conduction_spin_splitting_coefficient_α_eV_Å": 0}, "structure": {"cell": {"a": 8.216, "c": 21.304}, "sites": [["K", "9d", 0.5, 0, 0.5], ["Na", "9e", 0.5, 0, 0], ["Pb", "3a", 0, 0, 0], ["Cl", "6c", 0, 0, 0.2598], ["Cl", "18h", 0.1689, 0.8311, 0.0743]], "relaxed_in": "r²SCAN+rVV10", "starting_structure": "a calculated one from the Alexandria database"}, "ground_state": {"method": "r²SCAN+rVV10", "program": "dft", "energy_above_hull_meV_per_atom": 37, "magnetic_order": "none"}, "notes_on_the_results": {"notes": ["Without the coupling, the conduction edge at the zone-boundary point k = (0, 0, 1.5) has three levels within 913 meV. With it, the second pair of levels there lies 1.30 eV higher than the first, and the third 1.85 eV higher. The closest fit to one threefold level has a split-off energy of 1.36 eV. That doesn't count as a value, since levels so far apart may be unrelated, and fit by chance.", "Without the coupling, the valence edge isn't a threefold level that lies clear of the other bands, so it gets no split-off energy."]}, "run_times": {"this_property": ["r²SCAN single point, 2 runs (15 atoms): 6 s (3×3×3 k-mesh) and 13 s (98 k-points) on 4 vCPUs (Intel Xeon).", "r²SCAN single point with band energies (15 atoms, 3×3×3 k-mesh, bands at 36 k-points): 28 s on 16 vCPUs (Intel Xeon).", "r²SCAN single point with band energies, 2 runs (15 atoms, 3×3×3 k-mesh): 10 s (bands at 7 k-points) and 15 s (bands at 25 k-points) on 4 vCPUs (Intel Xeon).", "r²SCAN+SOC single point with band energies (15 atoms, 3×3×3 k-mesh, with a search for the band edges over many further k-points): 6 s on 16 vCPUs (AMD EPYC).", "Together these used 12 vCPU-minutes."]}}